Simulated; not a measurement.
{"formula": "Sc4Ir3Ag", "space_group": "R-3m", "property": "relaxed structure and formation energy", "method": {"name": "r²SCAN", "program": "our DFT code", "known_error": "On alloys and other crystals with few anions or none in our tests, it missed measured formation enthalpies by 0.05 eV per atom and volumes by 1.5% on average. Its competing phases and elements may have used any of our builds. Put on one zero, their energies agreed within 0.13 meV per atom in nine of ten, but about one magnetic run in fifty ended in another state."}, "notes": ["A learned potential took the relaxation's first steps, and DFT finished it. No distortion of lower symmetry was looked for, except any that an order of spins or orbitals brings, so the crystal may be unstable against one.", "The values with spin–orbit coupling rest on a further run, with no atom moved. All the others leave it out. In our tests on six compounds, our DFT code and VASP differed by 0.01 eV per atom on average in the coupling's effect on the formation energy.", "The hull is built from a list of measured and predicted phases of these elements, in the same method. Most of those were relaxed by a learned potential and then loosely by DFT, which in a few left the potential's cell as it was.", "In our tests the cohesive energies of 22 transition metals missed by 0.4 eV per atom on average, and a compound carries its elements' errors in proportion.", "The states at the Fermi level are averaged over about 0.1 eV.", "A label such as Sc1 counts that element's sites, in the structure's order.", "The formation energy is relative to hcp Sc (ferromagnetic in r²SCAN, unlike the real metal; the moments lower that metal by about 40 meV per Sc atom), fcc Ir and fcc Ag."], "values": {"formation_energy_eV_per_atom": -0.913, "energy_above_hull_meV_per_atom": 18, "cohesive_energy_eV_per_atom": 5.96, "band_gap_eV": 0.0, "states_at_fermi_level_per_eV_per_atom": 0.53, "unenhanced_sommerfeld_coefficient_mJ_per_K2_per_mol_of_atoms": 1.25, "density_g_per_cm3": 10.4, "volume_Å3_per_atom": 17.26, "magnetic_order": "none", "formation_energy_with_spin_orbit_eV_per_atom": -0.9, "band_gap_with_spin_orbit_eV": 0.0, "states_at_fermi_level_with_spin_orbit_per_eV_per_atom": 0.55, "dimensions_of_bonding": 3, "is_polar": false, "nearest_neighbours_Å": {"Sc–Ir": 2.76, "Sc–Ag": 2.84}, "neighbours": {"Sc1": "5 Ir (1 at 2.76, 3 at 2.79 and 1 at 2.90 Å), 3 Ag at 2.84 Å and 6 Sc (3 at 3.24 and 3 at 3.34 Å)", "Sc2": "7 Ir (1 at 2.78, 3 at 2.80 and 3 at 2.83 Å), 1 Ag at 2.88 Å and 6 Sc (3 at 3.20 and 3 at 3.24 Å)", "Ir1": "8 Sc (2 at 2.76 and 6 at 2.80 Å) and 6 Ir at 3.26 Å", "Ir2": "8 Sc at 2.78 to 2.90 Å, 3 Ag at 3.26 Å and 3 Ir at 3.26 Å", "Ag": "8 Sc (6 at 2.84 and 2 at 2.88 Å) and 6 Ir at 3.26 Å"}, "lowest_mixture_of_other_formulas": [{"formula": "Sc5Ir4Ag", "space_group": "P4/mmm", "share_of_atoms": 0.625, "formation_energy_eV_per_atom": -0.972, "structure_is_from": "OQMD"}, {"formula": "Sc3Ir2Ag", "space_group": "P4/mmm", "share_of_atoms": 0.375, "formation_energy_eV_per_atom": -0.861, "structure_is_by_analogy": true}], "energy_above_that_mixture_meV_per_atom": 17}, "structure": {"cell": {"a": 4.597, "c": 22.624}, "sites": [["Sc", "6c", 0, 0, 0.1219], ["Sc", "6c", 0, 0, 0.3727], ["Ir", "3a", 0, 0, 0], ["Ir", "6c", 0, 0, 0.25], ["Ag", "3b", 0, 0, 0.5]], "relaxed_in": "r²SCAN", "before_relaxation": {"source": "a calculated one from the Alexandria database", "space_group": "R-3m", "cell": {"a": 4.629, "c": 22.691}, "sites": [["Sc", "6c", 0, 0, 0.1217], ["Sc", "6c", 0, 0, 0.3725], ["Ir", "3a", 0, 0, 0], ["Ir", "6c", 0, 0, 0.2498], ["Ag", "3b", 0, 0, 0.5]]}}, "notes_on_the_results": {"notes": ["The crystal lies 18 meV per atom above another structure of this formula, one built by analogy with a form of Sc₄OsIr₃, in space group P4/mmm. That structure has a formation energy of −0.931 eV per atom and 17.4 Å³ per atom, and is listed with 8 atoms in its primitive cell. On its own mesh of k-points, that structure's gap is zero in r²SCAN.", "No lower state came from starting with parallel spins."]}, "run_times": {"relaxation_and_ground_state": ["The learned potential PET-MAD, first guess at the structure, which DFT may not use (8 atoms): 12 s on 4 vCPUs (AMD EPYC).", "Our DFT code, r²SCAN single point, 5 runs (8 atoms): from 7 s (256 k-points, light settings) to 14 s (864 k-points) on 4 vCPUs (AMD EPYC), summing to 49 s.", "Our DFT code, r²SCAN relaxation (8 atoms, 256 k-points, 5 steps): 13 s on 4 vCPUs (AMD EPYC).", "Our DFT code, r²SCAN single point with band energies (8 atoms, 392 k-points, bands at 154 k-points): 16 s on 4 vCPUs (AMD EPYC).", "Our DFT code, r²SCAN single point with density of states (8 atoms, 196 k-points, 1,568-point k-mesh for the density of states): 13 s on 4 vCPUs (AMD EPYC).", "Our DFT code, r²SCAN+SOC single point with density of states (8 atoms, 196 k-points, 1,568-point k-mesh for the density of states): 19 s on 16 vCPUs (AMD EPYC).", "Together these used 12 vCPU-minutes."]}}